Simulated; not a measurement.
{"formula": "RbCeSe2", "space_group": "R-3m", "property": "magnetic ground state among collinear orders", "method": {"name": "r²SCAN+rVV10", "program": "dft", "known_error": "On compounds of Ce, Yb and the actinides in our tests, it told rightly whether a magnet has a net moment or is an antiferromagnet in 29 of 41, and gave moments to 30 of 43 that have no magnetic order."}, "notes": ["The moments are spins alone, and a site's is that within a sphere whose radius is about 0.4 of its atom's shortest bond.", "r²SCAN leaves the 4f electron of trivalent Ce at the Fermi level, which can make an insulator a metal. A partly filled 4f shell has several states in r²SCAN, and a calculation can end in one that is up to 0.1 eV per atom above the lowest.", "The nearest spins form triangles, whose three spins can't all be opposed. So a non-collinear order, which this search leaves out, may be lower.", "The moment on Ce is the spin alone, without the orbital moment, which opposes the spin and is usually larger."], "caution": "Some of these results are doubtful; see the notes after them.", "structure": {"cell": {"a": 4.394, "c": 23.62}, "sites": [["Rb", "3a", 0, 0, 0], ["Ce", "3b", 0, 0, 0.5], ["Se", "6c", 0, 0, 0.2343]], "relaxed_in": "r²SCAN+rVV10", "starting_structure": "a measured one from the Crystallography Open Database"}, "values": {"magnetic_order": "antiferromagnetic", "kind_of_order_is_decided_in_this_method": false, "net_moment_μB_per_formula_unit": 0.0, "site_moments_μB": {"Ce": [1.01, -1.01]}, "list_of_orders": [{"order": "the ground state's order (spins opposed in 2/3 of the Ce–Ce pairs at 4.39 Å and 1/3 at 8.27 Å)", "energy_meV_per_magnetic_atom": -0.3}, {"order": "spins opposed in 2/3 of the Ce–Ce pairs at 4.39 Å and 2/3 at 8.27 Å", "energy_meV_per_magnetic_atom": -0.3}, {"order": "parallel spins", "energy_meV_per_magnetic_atom": 0}, {"order": "spins opposed in none of the Ce–Ce pairs at 4.39 Å and all at 8.27 Å", "energy_meV_per_magnetic_atom": 0.0}]}, "ground_state": {"method": "r²SCAN+rVV10", "program": "dft", "energy_above_hull_meV_per_atom": 0}, "notes_on_the_results": {"notes": ["By their coarse meshes of k-points, the list's energies can be several meV off.", "The lowest orders that were compared lie within 1 meV per magnetic atom of each other, so in this method the crystal would order only below about 10 K, if at all, unless other pairs of spins couple more strongly.", "The magnetic order is undecided, since the lowest states are too close to rank with confidence. One of them has a net moment of 1.0 μB per formula unit, and the values are for another. Spins are opposed in 2/3 of the Ce–Ce pairs at 4.39 Å. The spins form alternating (101) layers, 3.8 Å apart.", "This is the lowest state found from five collinear starts. The list's distances and energies, per Ce, are from rougher runs with fewer k-points, on the structure relaxed from parallel spins. With the full k-points, and relaxed only where that promised a gain, this state lies 0.3 meV per Ce below parallel spins. Relaxing this order promised next to no gain, so its structure is the one to which the parallel start relaxed. The list leaves out the state without moments, which lies at +649.", "Beside the open 4f shell of trivalent Ce, the gap in r²SCAN+rVV10 usually opens at the 4f levels, and one of this size was typically a third of HSE06's in our tests."]}}